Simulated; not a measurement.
{"formula": "NiSb3(PO4)6", "space_group": "R3", "property": "surface energy and band edges", "of": {"face": "(0 0 0 1)", "terminations": ["Sb, with 3 O at 0.33 Å beneath it as cut", "Ni, with 3 O at 0.30 Å beneath it as cut"]}, "method": {"name": "r²SCAN+U (U = 2.4 eV on Ni) on a slab", "program": "dft", "known_error": "Magnets with a gap are untested, and on ten faces of other crystals ionisation energies were on average 0.8 eV too low in r²SCAN and 0.4 eV off in HSE06, and up to 1.7 and 1.1 too low. No slab in those tests had a U."}, "notes": ["The slab was started in the crystal's magnetic order, and no other was tried at the face.", "The band edges are the crystal's own, and leave out the face's states in the gap, which either side may hold.", "The moments are sizes, for each element's outermost atoms, however deep those lie. Each is within a sphere whose radius is about 0.4 of its atom's shortest bond, so a change in that bond at the face changes the value by that alone.", "The cut breaks 5.1 Ni–O (1.97 Å) and 5.1 Sb–O (1.96 Å) bonds per nm², for the two new faces together.", "The slab's two sides differ, so its energy and stress are their means, and any pair of numbers is in the order of the terminations.", "The slab is bare and stoichiometric. A learned potential (PET-OMat) chose its cut and starting positions, from which r²SCAN+U relaxed it, with its middle held. A reconstruction may have been missed.", "The values leave out spin–orbit coupling.", "The remaining notes are on the crystal's structure and ground state.", "In our tests on oxides, the gap in r²SCAN with a U missed measured ones by 0.5 eV on average, and was about as often too wide as too narrow.", "r²SCAN+U can choose the wrong magnetic order, or give one to a crystal that really has none."], "caution": "Some of these results are doubtful; see the notes after them.", "structure": {"cell": {"a": 8.273, "c": 22.217}, "sites": [["Ni", "3a", 0, 0, -0.0009], ["Sb", "3a", 0, 0, 0.2092], ["Sb", "3a", 0, 0, 0.4945], ["Sb", "3a", 0, 0, 0.7034], ["P", "9b", 0.0025, 0.7127, 0.6033], ["P", "9b", 0.004, 0.2848, 0.0994], ["O", "9b", 0.0001, 0.8028, 0.5426], ["O", "9b", 0.0334, 0.2027, 0.4418], ["O", "9b", 0.0835, 0.2213, 0.7537], ["O", "9b", 0.0855, 0.2201, 0.0515], ["O", "9b", 0.1429, 0.4612, 0.8279], ["O", "9b", 0.1647, 0.6969, 0.9301], ["O", "9b", 0.1968, 0.7565, 0.6176], ["O", "9b", 0.1976, 0.7532, 0.319]], "relaxed_in": "r²SCAN+U (U = 2.4 eV on Ni)", "starting_structure": "a calculated one from the Alexandria database", "slab": {"atoms": 102, "thickness_A": 22.2, "surface_cell": {"a": 8.27, "b": 8.27, "gamma": 120.0}}}, "values": {"mean_surface_energy_J_per_m2": 1.14, "ionisation_energy_eV": [7.78, 8.22], "electron_affinity_eV": [6.72, 7.16], "filled_surface_states_above_valence_top_eV": 0.63, "mean_tensile_surface_stress_averaged_over_directions_N_per_m": -0.1, "outer_atoms_move_out_from_slab_middle_A": [{"Sb": -0.07}, {"Ni": -0.53}], "moment_within_spheres_of_topmost_atoms_μB": [{"Ni": 2.18}, {"Ni": 1.63}], "their_moment_within_spheres_in_the_crystal_μB": [{"Ni": 2.18}, {"Ni": 2.18}]}, "ground_state": {"method": "r²SCAN+U", "program": "dft", "energy_above_hull_meV_per_atom": 13, "magnetic_order": "ferromagnetic", "kind_of_order_is_decided_in_this_method": false}, "notes_on_the_results": {"notes": ["A calculation of the band edges in HSE06 failed, since the slab's spins changed in one of its runs.", "In the slab's middle, the orbitals that have a U started from the crystal's own filling. Near its faces they went on from a thinner slab's, which had started from that too. The free atoms were slightly shaken. Some or all of the outer Ni ions ended in another filling than the crystal's. The outer ions' other fillings weren't searched, and one may lie lower.", "The remaining notes are on the crystal's structure and ground state.", "The magnetic order is undecided, since the lowest states are too close to rank with confidence. The spins lie 8.3 Å or more apart and hardly couple, so they would be paramagnetic at all but the lowest temperatures."]}, "run_times": {"this_property": ["The learned potential PET-OMat, first guess at the structure, which DFT may not use (34 atoms): 12 s on 4 vCPUs (Intel Xeon).", "The learned potential PET-OMat, screening and relaxations of candidate slabs, 6 runs: from 7 s (at most 96 atoms) to 17 min (at most 200 atoms, 12 faces) on 16 vCPUs, summing to 33 min.", "r²SCAN+U single point, 28 runs (spin-polarised): from 24 s (34 atoms, 36 k-points) to 66 min (102 atoms, 49 k-points, cell with vacuum) on 16 vCPUs (Intel Xeon), summing to 6.2 h.", "r²SCAN+U single point, 2 runs (170 atoms, 35 k-points, spin-polarised, cell with vacuum): 34 to 56 min each on 32 vCPUs (Intel Xeon).", "r²SCAN+U relaxation in a fixed cell, 15 runs (spin-polarised): from 81 s (34 atoms, 36 k-points, 6 steps) to 57 min (102 atoms, 25 k-points, cell with vacuum, 14 steps) on 16 vCPUs, summing to 3.0 h.", "r²SCAN+U single point with band energies, 2 runs (102 atoms, bands at 20 k-points, spin-polarised, cell with vacuum): 5.0 min (16 k-points) and 18 min (49 k-points) on 16 vCPUs (Intel Xeon).", "r²SCAN+U single point with band energies (34 atoms, 16 k-points, bands at 1 k-point, spin-polarised): 38 s on 4 vCPUs (Intel Xeon).", "HSE06 single point with band energies (34 atoms, 16 k-points, bands at 3 k-points, spin-polarised): 3.3 min on 16 vCPUs (Intel Xeon).", "HSE06 single point (68 atoms, 4 k-points, spin-polarised, cell with vacuum): 6.3 h on 16 vCPUs (Intel Xeon).", "HSE06 single point, unfinished (68 atoms, 9 k-points, spin-polarised, cell with vacuum): 10 h on 16 vCPUs (Intel Xeon).", "Together these used 474 vCPU-hours.", "These runs were for 6 cuts of its faces together."]}}